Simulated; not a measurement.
{"formula": "NaGaSiSe4", "space_group": "Cmcm", "property": "electric field gradients and quadrupole couplings", "method": {"name": "r²SCAN+rVV10", "program": "dft", "known_error": "In our tests on 74 crystals, 83 quadrupole couplings of various elements lay typically 10% from the measured ones, and within 25% four times in five, though small ones can be far off."}, "notes": ["The gradients are for atoms at rest. Vzz is the tensor's principal value of largest size. A coupling is the size of eQVzz/h, for the isotope's tabulated quadrupole moment Q (Stone, IAEA, INDC(NDS)-0833, 2021). A site's number counts its element's sites in the structure's order.", "The remaining notes are on the crystal's structure and ground state.", "The gap in r²SCAN+rVV10 is typically 20 to 30% too narrow, by our tests."], "values": {"sites": {"Na": {"Vzz_1e21_V_per_m2": -0.68, "asymmetry": 0.63, "isotope": "23Na", "quadrupole_coupling_size_MHz": 1.71, "highest_NQR_line_MHz": 0.909}, "Ga": {"Vzz_1e21_V_per_m2": 1.45, "asymmetry": 0.19, "Vzz_axis": "along a", "isotope": "69Ga", "quadrupole_coupling_size_MHz": 5.98, "highest_NQR_line_MHz": 3.01}, "Si": {"Vzz_1e21_V_per_m2": 0.42, "asymmetry": 0.3}, "Se1": {"Vzz_1e21_V_per_m2": -34.1, "asymmetry": 0.63}, "Se2": {"Vzz_1e21_V_per_m2": -32.5, "asymmetry": 0.59}}}, "structure": {"cell": {"a": 8, "b": 11.865, "c": 7.463}, "sites": [["Na", "4a", 0, 0, 0], ["Ga", "4c", 0, 0.3677, 0.25], ["Si", "4c", 0, 0.6338, 0.25], ["Se", "8f", 0, 0.2471, 0.5107], ["Se", "8g", 0.2176, 0.5092, 0.25]], "relaxed_in": "r²SCAN+rVV10", "starting_structure": "a calculated one from the Alexandria database"}, "ground_state": {"method": "r²SCAN+rVV10", "program": "dft", "energy_above_hull_meV_per_atom": 46, "magnetic_order": "none"}, "notes_on_the_results": {"notes": ["By Löwdin's projections, Ga's p orbital along the axis of Vzz holds 0.56 electrons, and the two across it 0.57 each on average. These counts move charge from anions to cations, so they compare only between sites with like neighbours, and to about 0.03 electron. In our tests an imbalance of under 0.2 electron followed the gradient poorly."]}, "run_times": {"this_property": ["r²SCAN+rVV10 single point with electric field gradients (14 atoms, 128 k-points): 41 s on 4 vCPUs (Intel Xeon).", "r²SCAN+rVV10 single point (14 atoms, 128 k-points): 74 s on 4 vCPUs (Intel Xeon).", "Together these used 7.7 vCPU-minutes."]}}